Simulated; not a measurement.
{"material": "amorphous SiO₂/largely crystalline HfO₂ with an oxide layer of 50% Po and 50% Zr", "family": "dipole layers between amorphous silica and largely crystalline hafnia", "design": {"dopant": "Zr", "codopant": "Po", "share": 50}, "added_cations_1e14_per_cm2": {"Po": 3.63, "Zr": 3.63}, "method": "Learned potentials made this structure. NEP89 quenched the two films, and PET-MAD relaxed them, and then, with every mass set to 25 u, melted the middle of the stack at 5000 K, held it at 3200 K for 4.5 ps, cooled it to 1400 K in 9 ps and then to 100 K, and relaxed it. r²SCAN at 500 eV (PAW, Γ point, dipole correction) then relaxed it for up to 12 steps, towards 0.12 eV/Å. Atoms tagged 0 stayed where the potentials put them, and those tagged 2 moved as one body. The undoped stacks' and crystalline oxides' values were calculated beforehand in the DFT code, with the same PAW files. A threshold shift is the vacuum step of a blank, which is the same stack with a layer of HfO₂, less this stack's.", "check_against_measurements": "This method missed its check: for six elements, differences between mean shifts were 0.32 V off, where 0.25 was allowed and predicting no change gives 0.44. That supports a large change's direction, and not its size. The other quantities are unchecked. No measured shift was compared for Po. No measured shift was compared for Zr.", "limits": "There is no silicon channel, gate metal or fixed charge, and the layer was put at the interface by hand. The potentials have no explicit long-range electrostatics. PET-MAD's energies favour large dipoles more than r²SCAN's do, so it probably exaggerates differences between layers. The slab's free faces can set its gap. The melt's height is fixed by an assumed volume for each oxide, which the added thickness mostly repeats.", "note": "This is one small glass. Its step scatters from glass to glass by 0.6 to 1.2 V, depending on the layer, so only the mean of many is a prediction. A state's shares are as the DFT code divides it among the atoms, and another division would give other shares.", "zero_of_the_shifts": "The blank only adds HfO₂ to HfO₂, which should shift nothing, yet its vacuum step lies 0.26 ± 0.05 V from that of the stack with no layer, for an unknown cause. So the zero of these shifts is unsure by about that much, and those from the blank were mostly more negative than the measured ones.", "threshold_shift_of_all_cells_V": {"mean": -0.656, "standard_error": 0.065, "cells": 125, "mean_from_the_stack_with_no_layer": -0.385}, "r2SCAN": {"vacuum_step_hafnia_less_silica_eV": -0.452, "slab_gap_eV": 2.552, "highest_filled_state_shares": {"O": 0.95, "Si": 0.0, "Hf": 0.05, "Zr": 0.0, "Po": 0.0}, "lowest_empty_state_shares": {"O": 0.44, "Si": 0.02, "Hf": 0.0, "Zr": 0.0, "Po": 0.53}, "threshold_shift_V": -1.175, "largest_force_left_eV_per_angstrom": 0.203, "dopants": {"Po": {"effective_coordination_number": 3.49, "oxygen_bond_angstrom": 2.05, "share_of_its_oxygens_on_Si": 0.71, "share_of_its_oxygens_on_Hf": 0.21}, "Zr": {"effective_coordination_number": 5.23, "oxygen_bond_angstrom": 2.059, "share_of_its_oxygens_on_Si": 0.35, "share_of_its_oxygens_on_Hf": 0.47}}, "Si_O_Si_bridges": 39, "oxygens_on_one_Si": 18, "O_O_bonds": 0}, "structure_from_the_learned_potentials": {"cell_angstrom": [10.5, 10.5, 30.0], "elements": "O O O Si O Si Si Si O O O O O O Si O Si Si O O O O O O Si O Si O O Si Si Si O Si O O O Si Si O O O O O O O O Si O O O Si O Si O O O O O O Si O Si O Si O Si O Si O Si O O O O O O O Hf O O O O O O Hf Hf Hf O Hf O Hf O O Hf O O O O O O O O O O Hf O O Hf O O O O Hf O Hf Hf O O O O Hf O Hf O O Hf O O O Hf Hf O O Hf Hf Hf Hf O Hf Hf O O Hf O Zr O O O Zr O O O O O O Po O Po Po Zr O O O O Zr Po O", "tags": "101000111111111001111000110001010101111100111011101011100000001001110000112112112122122211111222121211211222112211112222212112211111212222212221111111111111111111111111", "positions_angstrom": [[8.894, 6.464, 14.53], [4.009, 0.845, 6.015], [2.166, 2.987, 15.256], [4.506, 9.771, 6.13], [3.148, 3.468, 6.483], [2.521, 4.906, 7.079], [2.675, 6.128, 9.672], [8.292, 3.086, 9.15], [5.919, 0.142, 12.509], [1.69, 5.262, 10.631], [9.466, 2.893, 13.083], [2.444, 0.157, 15.628], [3.898, 6.515, 10.653], [2.58, 6.603, 12.826], [5.815, 4.586, 13.818], [4.399, 2.02, 8.375], [7.486, 9.611, 6.322], [5.478, 2.709, 9.386], [6.868, 3.477, 13.139], [0.953, 7.976, 14.381], [8.059, 10.118, 11.043], [7.993, 0.663, 6.18], [10.472, 0.589, 6.565], [8.596, 8.468, 5.907], [6.499, 0.185, 11.018], [0.174, 5.846, 12.676], [9.773, 7.464, 6.463], [3.448, 8.718, 5.419], [9.188, 4.302, 8.593], [3.001, 3.04, 13.874], [3.411, 1.947, 7.078], [1.667, 5.398, 12.256], [0.634, 7.739, 5.574], [8.234, 3.657, 12.29], [2.069, 1.305, 7.736], [3.168, 1.434, 13.445], [3.197, 9.13, 13.595], [9.27, 9.209, 11.633], [2.502, 7.684, 14.026], [6.778, 3.318, 8.589], [2.666, 6.396, 6.371], [0.243, 10.16, 8.96], [10.244, 8.404, 10.639], [4.468, 3.7, 14.095], [2.137, 3.94, 12.827], [9.349, 5.873, 6.39], [5.66, 9.703, 10.097], [3.429, 0.072, 14.333], [1.843, 7.516, 9.318], [8.902, 1.745, 8.459], [6.189, 1.626, 10.376], [9.834, 4.478, 7.104], [4.918, 3.934, 10.299], [8.563, 9.941, 16.985], [8.33, 3.099, 10.771], [1.863, 9.152, 7.259], [10.144, 7.732, 8.04], [6.03, 9.548, 5.549], [9.42, 3.087, 6.299], [0.948, 4.583, 7.253], [9.185, 1.55, 6.858], [3.348, 5.159, 8.436], [9.194, 6.411, 12.959], [7.209, 9.273, 7.885], [2.166, 7.961, 6.145], [10.173, 10.24, 12.554], [0.478, 8.469, 9.203], [8.336, 5.284, 12.146], [1.078, 0.036, 7.621], [4.611, 9.432, 7.728], [5.838, 8.989, 8.682], [5.655, 7.423, 9.071], [8.758, 7.075, 17.278], [0.423, 7.777, 20.935], [1.622, 4.327, 24.528], [4.525, 1.494, 17.133], [0.391, 9.454, 19.015], [4.061, 0.818, 24.578], [9.676, 0.88, 19.299], [7.211, 9.58, 16.195], [1.657, 2.581, 22.572], [5.593, 0.526, 20.95], [1.621, 0.827, 24.525], [6.874, 7.822, 24.529], [3.0, 0.781, 20.59], [5.499, 4.321, 23.055], [0.25, 4.324, 23.053], [8.167, 6.07, 24.153], [0.594, 4.349, 20.907], [10.045, 4.424, 18.41], [5.551, 5.764, 12.727], [1.805, 6.078, 20.492], [8.555, 5.594, 19.361], [4.064, 4.32, 24.579], [5.498, 0.82, 23.056], [9.311, 0.823, 24.581], [3.27, 6.965, 15.285], [1.659, 9.572, 22.571], [8.688, 7.929, 12.481], [9.314, 4.322, 24.579], [6.56, 1.395, 18.798], [0.632, 5.422, 16.305], [9.63, 2.575, 22.763], [6.22, 3.954, 17.901], [8.178, 7.892, 20.586], [8.165, 9.57, 24.154], [9.635, 9.575, 22.765], [4.382, 2.57, 22.765], [7.072, 9.694, 20.432], [3.097, 4.484, 20.648], [6.909, 6.073, 22.57], [9.633, 6.073, 22.76], [2.979, 7.912, 20.68], [4.518, 4.529, 19.112], [5.67, 7.759, 20.909], [7.293, 5.542, 17.005], [8.164, 2.572, 24.156], [4.383, 9.569, 22.763], [6.91, 9.567, 22.572], [6.873, 4.324, 24.526], [1.623, 7.821, 24.522], [4.569, 0.695, 19.243], [1.66, 6.069, 22.567], [9.621, 7.694, 19.251], [0.536, 6.213, 18.915], [4.384, 6.07, 22.763], [0.248, 0.826, 23.055], [5.75, 4.585, 20.756], [1.369, 1.157, 18.013], [5.906, 6.371, 18.641], [1.839, 9.642, 20.496], [1.942, 2.745, 20.408], [9.315, 7.82, 24.575], [0.571, 0.936, 20.836], [0.25, 7.821, 23.051], [5.502, 7.819, 23.056], [2.914, 6.069, 24.151], [2.913, 2.572, 24.154], [4.063, 7.819, 24.579], [7.01, 6.129, 20.484], [2.915, 9.569, 24.153], [6.907, 2.57, 22.573], [6.87, 0.821, 24.526], [4.462, 7.906, 19.302], [5.668, 9.43, 18.873], [1.534, 9.776, 17.202], [4.967, 0.011, 14.941], [8.462, 9.458, 18.551], [3.736, 2.632, 19.171], [10.256, 7.198, 15.838], [7.93, 0.691, 14.156], [9.962, 9.413, 16.275], [8.823, 1.041, 17.167], [6.382, 5.173, 15.241], [8.683, 4.212, 16.916], [1.462, 7.797, 17.066], [6.573, 9.578, 14.172], [3.707, 4.356, 17.11], [6.577, 2.126, 16.993], [9.871, 1.124, 14.019], [2.689, 2.523, 17.131], [1.48, 3.666, 18.443], [3.284, 6.257, 18.763], [9.518, 2.789, 19.283], [8.461, 0.49, 20.719], [2.466, 5.944, 16.816], [5.762, 5.868, 10.582], [3.135, 9.531, 18.633]]}, "structure_after_r2SCAN": {"cell_angstrom": [10.5, 10.5, 30.0], "elements": "O O O Si O Si Si Si O O O O O O Si O Si Si O O O O O O Si O Si O O Si Si Si O Si O O O Si Si O O O O O O O O Si O O O Si O Si O O O O O O Si O Si O Si O Si O Si O Si O O O O O O O Hf O O O O O O Hf Hf Hf O Hf O Hf O O Hf O O O O O O O O O O Hf O O Hf O O O O Hf O Hf Hf O O O O Hf O Hf O O Hf O O O Hf Hf O O Hf Hf Hf Hf O Hf Hf O O Hf O Zr O O O Zr O O O O O O Po O Po Po Zr O O O O Zr Po O", "tags": "101000111111111001111000110001010101111100111011101011100000001001110000112112112122122211111222121211211222112211112222212112211111212222212221111111111111111111111111", "positions_angstrom": [[8.714, 6.462, 14.455], [4.009, 0.845, 6.015], [1.971, 3.005, 15.19], [4.506, 9.771, 6.13], [3.148, 3.468, 6.483], [2.521, 4.906, 7.079], [2.638, 6.152, 9.658], [8.297, 3.079, 9.172], [5.648, 0.027, 12.478], [1.632, 5.271, 10.576], [9.163, 2.718, 13.221], [2.074, 0.081, 15.392], [3.851, 6.562, 10.634], [2.424, 6.609, 12.8], [5.648, 4.619, 13.776], [4.399, 2.02, 8.375], [7.486, 9.611, 6.322], [5.45, 2.712, 9.412], [6.648, 3.466, 13.101], [0.735, 7.985, 14.287], [7.931, 10.148, 11.116], [7.993, 0.663, 6.18], [10.472, 0.589, 6.565], [8.596, 8.468, 5.907], [6.37, 0.185, 11.06], [0.011, 5.86, 12.554], [9.773, 7.464, 6.463], [3.448, 8.718, 5.419], [9.188, 4.302, 8.593], [2.822, 3.072, 13.82], [3.411, 1.947, 7.078], [1.516, 5.412, 12.196], [0.634, 7.739, 5.574], [8.081, 3.56, 12.329], [2.069, 1.305, 7.736], [3.011, 1.494, 13.359], [2.962, 9.194, 13.367], [9.132, 9.202, 11.682], [2.29, 7.783, 13.91], [6.773, 3.288, 8.628], [2.666, 6.396, 6.371], [0.243, 10.16, 8.96], [10.151, 8.477, 10.657], [4.271, 3.774, 14.056], [1.958, 3.959, 12.769], [9.349, 5.873, 6.39], [5.604, 9.734, 10.055], [3.162, 0.096, 14.192], [1.796, 7.548, 9.349], [8.902, 1.745, 8.459], [6.085, 1.653, 10.47], [9.834, 4.478, 7.104], [4.887, 3.968, 10.278], [8.165, 10.02, 16.82], [8.304, 3.052, 10.791], [1.863, 9.152, 7.259], [10.144, 7.732, 8.04], [6.03, 9.548, 5.549], [9.42, 3.087, 6.299], [0.948, 4.583, 7.253], [9.185, 1.55, 6.858], [3.348, 5.159, 8.436], [9.021, 6.368, 12.886], [7.209, 9.273, 7.885], [2.166, 7.961, 6.145], [9.956, 10.153, 12.736], [0.422, 8.487, 9.239], [8.181, 5.19, 12.146], [1.078, 0.036, 7.621], [4.611, 9.432, 7.728], [5.838, 8.989, 8.682], [5.655, 7.423, 9.071], [8.508, 7.253, 17.221], [0.076, 8.024, 20.892], [1.248, 4.573, 24.502], [4.101, 1.662, 17.062], [0.117, 9.634, 18.938], [3.687, 1.064, 24.551], [9.351, 1.048, 19.16], [6.844, 9.402, 16.134], [1.284, 2.827, 22.545], [5.269, 0.784, 20.908], [1.247, 1.073, 24.498], [6.5, 8.068, 24.502], [2.664, 0.995, 20.531], [5.125, 4.567, 23.028], [-0.123, 4.57, 23.026], [7.793, 6.316, 24.126], [0.215, 4.569, 20.851], [9.682, 4.551, 18.561], [5.453, 5.825, 12.695], [1.46, 6.329, 20.466], [8.177, 5.788, 19.319], [3.69, 4.566, 24.552], [5.125, 1.066, 23.029], [8.938, 1.069, 24.554], [3.128, 7.255, 15.227], [1.286, 9.818, 22.544], [8.483, 7.849, 12.357], [8.941, 4.568, 24.552], [6.224, 1.586, 18.677], [0.518, 5.585, 16.175], [9.256, 2.821, 22.736], [5.877, 4.152, 17.826], [7.84, 8.114, 20.485], [7.791, 9.816, 24.127], [9.261, 9.821, 22.738], [4.008, 2.816, 22.738], [6.733, 9.917, 20.436], [2.766, 4.75, 20.62], [6.535, 6.319, 22.543], [9.259, 6.319, 22.733], [2.64, 8.16, 20.629], [4.203, 4.758, 19.093], [5.323, 7.988, 20.891], [7.051, 5.698, 16.999], [7.79, 2.818, 24.129], [4.01, 9.815, 22.736], [6.536, 9.813, 22.545], [6.5, 4.57, 24.499], [1.249, 8.067, 24.496], [4.255, 0.918, 19.208], [1.286, 6.315, 22.54], [9.313, 7.918, 19.177], [0.199, 6.394, 18.9], [4.01, 6.316, 22.736], [-0.126, 1.072, 23.028], [5.412, 4.818, 20.718], [0.808, 1.317, 17.626], [5.57, 6.594, 18.623], [1.477, 9.864, 20.474], [1.684, 2.982, 20.462], [8.941, 8.066, 24.548], [0.234, 1.195, 20.696], [-0.123, 8.067, 23.024], [5.128, 8.065, 23.029], [2.541, 6.315, 24.124], [2.54, 2.818, 24.127], [3.69, 8.065, 24.552], [6.667, 6.368, 20.469], [2.541, 9.815, 24.126], [6.533, 2.816, 22.546], [6.497, 1.067, 24.499], [4.15, 8.127, 19.28], [5.356, 9.646, 18.86], [1.319, 9.941, 17.128], [4.655, -0.015, 14.911], [8.199, 9.682, 18.417], [3.432, 2.858, 19.142], [9.996, 7.298, 15.76], [7.589, 0.495, 14.076], [9.587, 9.579, 16.051], [8.291, 1.16, 16.804], [6.189, 5.205, 15.207], [8.473, 4.442, 16.926], [1.084, 7.965, 17.026], [6.181, 9.455, 14.139], [3.298, 4.559, 17.102], [6.137, 2.32, 16.889], [9.51, 0.957, 14.234], [2.298, 2.754, 17.122], [1.074, 3.68, 18.56], [2.957, 6.492, 18.732], [8.939, 2.911, 19.2], [8.186, 0.626, 20.616], [2.255, 6.254, 16.728], [5.688, 5.87, 10.587], [2.826, 9.78, 18.561]]}, "run_times": ["melt and quench of 2 cells with the learned potential PET-MAD, 64 runs (168 atoms): 2,238 to 5,325 s each on 4 vCPUs (AMD EPYC, Intel Xeon).", "r²SCAN relaxation, 127 runs (168 atoms): 553 to 5,381 s each on 16 vCPUs (AMD EPYC, Intel Xeon).", "HSE06 single point, 4 runs (168 atoms): 785 to 1,457 s each on 16 vCPUs (AMD EPYC, Intel Xeon)."]}